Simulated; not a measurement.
{"formula": "Tl2CaCdF6", "space_group": "P4/mmm", "property": "electric field gradients and quadrupole couplings", "method": {"name": "r²SCAN", "program": "dft", "known_error": "In our tests on 74 crystals, 83 quadrupole couplings of various elements lay typically 10% from the measured ones, and within 25% four times in five, though small ones can be far off."}, "notes": ["The gradients are for atoms at rest. Vzz is the tensor's principal value of largest size. A coupling is the size of eQVzz/h, for the isotope's tabulated quadrupole moment Q (Stone, IAEA, INDC(NDS)-0833, 2021). A site's number counts its element's sites in the structure's order.", "Spin–orbit coupling is left out, which can move the gradients at and beside Tl. In our tests it moved some heavy elements' by next to nothing, and Bi's in Bi₂Se₃ by over half.", "We haven't compared a gradient at Tl with measurement, so the known error doesn't cover it.", "The remaining notes are on the crystal's structure and ground state.", "Without spin–orbit coupling, the gap in r²SCAN of a halide of Tl or Pb is typically about 10% too narrow.", "With spin–orbit coupling a gap in r²SCAN is usually too narrow, so it needn't be nearer the real one than the gap without."], "structure": {"cell": {"a": 4.43, "c": 8.839}, "sites": [["Tl", "2g", 0, 0, 0.2555], ["Ca", "1c", 0.5, 0.5, 0], ["Cd", "1d", 0.5, 0.5, 0.5], ["F", "2e", 0, 0.5, 0.5], ["F", "2f", 0, 0.5, 0], ["F", "2h", 0.5, 0.5, 0.2519]], "relaxed_in": "r²SCAN", "starting_structure": "a calculated one from the Alexandria database"}, "values": {"sites": {"Tl": {"Vzz_1e21_V_per_m2": -0.108, "asymmetry": 0.0}, "Ca": {"Vzz_1e21_V_per_m2": 0.76, "asymmetry": 0.0, "Vzz_axis": "along c (towards a neighbouring F)", "isotope": "43Ca", "quadrupole_coupling_size_MHz": 0.746, "highest_NQR_line_MHz": 0.16}, "Cd": {"Vzz_1e21_V_per_m2": -2.13, "asymmetry": 0.0}, "F1": {"Vzz_1e21_V_per_m2": 6.89, "asymmetry": 0.03}, "F2": {"Vzz_1e21_V_per_m2": -0.4, "asymmetry": 0.6}, "F3": {"Vzz_1e21_V_per_m2": 3.73, "asymmetry": 0.0}}}, "ground_state": {"method": "r²SCAN", "program": "dft", "energy_above_hull_meV_per_atom": 25, "magnetic_order": "none"}, "run_times": {"this_property": ["r²SCAN single point with electric field gradients (10 atoms, 216 k-points): 15 s on 4 vCPUs (Intel Xeon)."]}}